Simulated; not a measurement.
{"formula": "SrAl2Ge2O8", "space_group": "P-3", "property": "phonon spectrum", "method": {"name": "harmonic phonons by finite displacements in r²SCAN", "program": "The DFT code for the forces and phonopy 4.13 for the interpolation, with our own scripts for the force constants and sums", "known_error": "In our tests of r²SCAN on insulators without moments, the highest optical frequency at Γ, without any longitudinal shift, was typically 1.3% from the measured one (91 crystals) and the entropy at 298 K 1.2% (62), with nine in ten within about 6 and 4%, but one soft polar mode was 30% too low."}, "notes": ["The force constants are from frozen waves at 4 distinct wavevectors, on a superlattice that is at least 10 Å across.", "The LO–TO splitting is from Born charges and ε∞ found by perturbation theory with r²SCAN.", "The optical frequencies at Γ are without the shift of the longitudinal modes.", "The sums over the modes are given whether or not the crystal survives to each temperature, and leave out anharmonicity and thermal expansion.", "An instability between the calculated wavevectors could be missed, as could a weak one to a uniform strain.", "The Debye temperature is that of a Debye spectrum with the same mean frequency, and can lie far from the usual one, which rests on the sound waves.", "The dispersion's lines are in the reciprocal axes of the conventional cell, and run from Γ up to the wave that doubles the primitive cell. A point with * is interpolated, which is least sure for the lowest branches, and can make a real mode imaginary. At ζ = 0 the longitudinal modes have their shift for that direction.", "The remaining notes are on the crystal's structure and ground state.", "The gap in r²SCAN is typically 20 to 30% too narrow, by our tests."], "values": {"has_imaginary_modes": false, "highest_frequency_cm-1": 1148, "optical_frequencies_at_gamma_cm-1": [88, 88, 122, 122, 139, 139, 156, 183, 183, 185, 254, 269, 290, 290, 323, 323, 382, 382, 396, 397, 397, 442, 556, 604, 604, 616, 616, 694, 780, 780, 781, 781, 832, 852, 1023, 1080], "highest_longitudinal_frequency_at_gamma_cm-1": 1148, "frequencies_at_zone_boundary_cm-1": {"L": [44, 95, 102, 110, 112, 114, 138, 144, 169, 174, 179, 219, 223, 256, 261, 280, 287, 309, 309, 359, 363, 395, 402, 415, 450, 581, 609, 616, 629, 631, 658, 777, 778, 824, 834, 859, 862, 1042, 1063], "A": [52, 52, 62, 62, 99, 112, 112, 150, 150, 153, 177, 177, 199, 246, 283, 305, 305, 311, 311, 386, 386, 395, 395, 397, 443, 606, 606, 615, 615, 630, 696, 780, 780, 781, 781, 836, 850, 1023, 1148], "M": [73, 75, 84, 97, 111, 130, 145, 147, 165, 173, 188, 218, 241, 254, 259, 274, 280, 292, 315, 362, 366, 391, 401, 414, 452, 569, 596, 628, 630, 643, 664, 776, 778, 816, 829, 869, 874, 1037, 1054]}, "dispersion_cm-1": {"(ζ, 0, 0)": {"ζ = 0": [0, 0, 0, 88, 88, 122, 130, 139, 156, 161, 183, 183, 185, 255, 269, 290, 312, 323, 323, 382, 396, 397, 397, 402, 442, 556, 604, 616, 616, 631, 694, 780, 780, 781, 832, 852, 888, 1023, 1080], "ζ = 1/4*": [48, 55, 90, 111, 116, 118, 128, 133, 156, 174, 181, 184, 197, 254, 266, 287, 305, 310, 322, 368, 381, 392, 400, 412, 445, 560, 601, 620, 624, 642, 677, 778, 780, 797, 833, 859, 883, 1028, 1069], "ζ = 1/2": [73, 75, 84, 97, 111, 130, 145, 147, 165, 173, 188, 218, 241, 254, 259, 274, 280, 292, 315, 362, 366, 391, 401, 414, 452, 569, 596, 628, 630, 643, 664, 776, 778, 816, 829, 869, 874, 1037, 1054]}, "(ζ, ζ, 0)": {"ζ = 0": [0, 0, 0, 88, 88, 122, 130, 139, 156, 161, 183, 183, 185, 255, 269, 290, 312, 323, 323, 382, 396, 397, 397, 402, 442, 556, 604, 616, 616, 631, 694, 780, 780, 781, 832, 852, 888, 1023, 1080], "ζ = 1/3*": [87, 87, 100, 103, 103, 115, 164, 164, 166, 193, 196, 212, 212, 236, 236, 274, 302, 302, 305, 362, 362, 382, 413, 430, 430, 578, 578, 633, 633, 634, 680, 776, 782, 825, 825, 868, 868, 1045, 1045], "ζ = 1/2": [73, 75, 84, 97, 111, 130, 145, 147, 165, 173, 188, 218, 241, 254, 259, 274, 280, 292, 315, 362, 366, 391, 401, 414, 452, 569, 596, 628, 630, 643, 664, 776, 778, 816, 829, 869, 874, 1037, 1054]}, "(0, 0, ζ)": {"ζ = 0": [0, 0, 0, 88, 88, 122, 122, 139, 139, 183, 183, 183, 185, 259, 269, 290, 290, 323, 323, 382, 382, 396, 397, 397, 451, 604, 604, 616, 616, 632, 694, 780, 780, 781, 781, 832, 853, 1023, 1148], "ζ = 1/4*": [30, 30, 62, 78, 78, 117, 117, 145, 145, 172, 180, 180, 192, 250, 278, 295, 295, 319, 319, 384, 384, 396, 396, 396, 447, 605, 605, 616, 616, 631, 695, 780, 780, 781, 781, 834, 852, 1023, 1148], "ζ = 1/2": [52, 52, 62, 62, 99, 112, 112, 150, 150, 153, 177, 177, 199, 246, 283, 305, 305, 311, 311, 386, 386, 395, 395, 397, 443, 606, 606, 615, 615, 630, 696, 780, 780, 781, 781, 836, 850, 1023, 1148]}}, "density_of_states": {"bin_width_cm-1": 100, "percent_of_modes": [8, 23, 12, 14, 7, 4, 12, 6, 10, 0, 5, 0]}, "mean_frequency_cm-1": 427, "mean_frequency_by_element_cm-1": {"Sr": 121, "Al": 489, "Ge": 307, "O": 479}, "debye_temperature_of_the_mean_frequency_K": 818, "widest_gap_cm-1": 135, "branch_groups": [{"branches": 19, "range_cm-1": [0, 325], "kinetic_energy_percent": {"O": 56, "Ge": 21, "Sr": 16}}, {"branches": 6, "range_cm-1": [354, 452], "kinetic_energy_percent": {"O": 55, "Al": 30, "Ge": 14}}, {"branches": 6, "range_cm-1": [556, 696], "kinetic_energy_percent": {"O": 56, "Al": 33, "Ge": 12}}, {"branches": 6, "range_cm-1": [775, 888], "kinetic_energy_percent": {"O": 83, "Al": 11}}, {"branches": 2, "range_cm-1": [1023, 1148], "kinetic_energy_percent": {"O": 87}}], "zero_point_energy_meV_per_atom": 79.3, "vibrational_free_energy_meV_per_atom": {"50 K": 79, "100 K": 77, "200 K": 68, "298 K": 53, "600 K": -29, "1000 K": -191}, "vibrational_entropy_J_per_K_mol_atoms": {"50 K": 1.4, "100 K": 5.0, "200 K": 12.3, "298 K": 18.5, "600 K": 32.6, "1000 K": 44.4}, "isochoric_heat_capacity_J_per_K_mol_atoms": {"50 K": 3.1, "100 K": 7.6, "200 K": 13.7, "298 K": 17.4, "600 K": 22.3, "1000 K": 23.9}, "isochoric_specific_heat_at_298_K_J_per_g_K": 0.546, "mean_on_site_force_constant_N_per_m": {"Sr": 93, "Al": 466, "Ge": 633, "O": 299}, "rms_displacement_along_one_axis_at_298_K_Å": {"Sr": 0.095, "Al": 0.078, "Ge": 0.076, "O": 0.104}, "rms_displacement_along_one_axis_at_0_K_Å": {"Sr": 0.043, "Al": 0.044, "Ge": 0.037, "O": 0.061}, "rms_displacement_by_axis_at_298_K_Å": {"Sr": {"c": 0.087, "perpendicular to c": 0.098}, "Al": {"c": 0.081, "perpendicular to c": 0.077}, "Ge": {"c": 0.079, "perpendicular to c": 0.074}, "O": {"c": 0.097, "perpendicular to c": 0.107}}}, "structure": {"cell": {"a": 5.314, "c": 7.766}, "sites": [["Sr", "1a", 0, 0, 0], ["Al", "2d", "1/3", "2/3", 0.2815], ["Ge", "2d", "1/3", "2/3", 0.7194], ["O", "2d", "1/3", "2/3", 0.5006], ["O", "6g", -0.0007, 0.392, 0.1964]], "relaxed_in": "r²SCAN", "starting_structure": "a calculated one, made by putting other elements into a structure from the Materials Project or the Crystallography Open Database and relaxing it with the learned potential PET-OMat"}, "ground_state": {"method": "r²SCAN", "program": "dft", "energy_above_hull_meV_per_atom": 12, "magnetic_order": "none"}, "notes_on_the_results": {"notes": ["The zone's boundary is listed only where a wave doubles the cell. The softest mode there has 35% of its kinetic energy on Sr, 29% on O and 27% on Ge, and moves the atoms mostly perpendicular to c."]}, "run_times": {"this_property": ["r²SCAN single point, 15 runs (13 atoms, 72 k-points): 8 to 17 s each on 4 vCPUs (AMD EPYC), summing to 3.7 min.", "r²SCAN single point, 49 runs (26 atoms, 36 k-points): 8 to 14 s each on 16 vCPUs (AMD EPYC), summing to 8.5 min.", "r²SCAN DFPT permittivity and Born charges with their ground state (13 atoms, 48 k-points, further k-points of its own for the field's response): 9 s on 16 vCPUs (AMD EPYC).", "phonopy, phonon spectrum and thermal properties from given force constants (13 atoms): 5 s on 4 vCPUs (AMD EPYC).", "phonopy, phonon density of states from given force constants (13 atoms): 3 s on 4 vCPUs (AMD EPYC).", "phonopy, phonon dispersion from given force constants (13 atoms): 2 s on 4 vCPUs (AMD EPYC).", "Together these used 2.6 vCPU-hours."]}}